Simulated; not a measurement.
{"material": "amorphous Si₇₂H₂₈ at 2.260 g/cm³", "nominal_atomic_percent": {"H": 28.0, "Si": 72.0}, "how_its_cells_were_made": "Learned potentials (NEPs) cooled 6 melts of about 122 atoms (starting temperature 1700 to 2100 K) at 16 to 270 K/ps, at the stated density. Of several coolings of each, the amorphous one of lowest energy was annealed by the learned potential PET-MAD. The amorphous ones were 5 from NEP89 and 1 from the NEP fitted to PBEsol. VASP, in r²SCAN+rVV10 without spin, then relaxed each glass's atoms at 0 K. Springs hindered gas molecules from forming while it was hot. The density is an input. So fast a quench leaves far more dangling bonds than a real film has, and the composition may really crystallise or unmix.", "cell": "Number 2 of 6. One cell's values scatter about the glass's.", "atoms_in_the_cell": {"H": 34, "Si": 88}, "structure": {"method": "A learned potential's quench, last relaxed in r²SCAN+rVV10 by our DFT code.", "cubic_cell_side_angstrom": 12.256, "positions_angstrom": {"H": [[12.12, 8.77, 11.49], [0.35, 3.21, 10.76], [7.04, 10.88, 10.26], [9.14, 7.81, 4.1], [8.59, 7.09, 11.56], [9.26, 2.91, 2.95], [12.0, 11.6, 0.91], [1.94, 4.37, 9.11], [10.42, 7.75, 0.55], [11.4, 6.47, 3.03], [1.82, 11.77, 1.09], [8.66, 0.45, 3.65], [9.05, 9.08, 2.09], [0.85, 11.18, 11.53], [10.68, 5.89, 11.38], [0.26, 4.65, 1.49], [11.48, 5.78, 8.01], [11.39, 4.29, 9.7], [9.09, 8.78, 6.09], [2.02, 10.39, 5.19], [1.22, 5.39, 11.11], [12.08, 7.52, 9.45], [2.67, 7.98, 3.47], [11.26, 3.95, 12.01], [8.31, 7.42, 1.47], [0.95, 7.35, 0.92], [11.38, 0.13, 9.53], [11.33, 8.96, 5.47], [10.25, 4.99, 1.71], [1.07, 1.21, 12.2], [8.7, 6.01, 2.74], [10.9, 9.72, 9.77], [10.25, 7.75, 9.96], [3.55, 5.57, 10.59]], "Si": [[2.35, 7.54, 0.47], [7.05, 6.29, 5.75], [6.41, 10.51, 1.53], [0.14, 2.38, 3.52], [3.98, 8.74, 6.75], [5.51, 7.22, 3.18], [11.98, 0.71, 0.31], [7.07, 1.32, 0.35], [1.59, 8.64, 7.04], [11.16, 2.27, 7.31], [6.24, 8.85, 12.13], [9.62, 6.59, 10.62], [4.83, 3.14, 7.36], [8.53, 5.05, 9.28], [11.73, 11.7, 5.44], [7.95, 3.14, 3.62], [10.87, 1.86, 1.94], [2.03, 5.55, 3.78], [2.48, 8.72, 10.73], [9.15, 2.05, 10.37], [10.85, 6.46, 6.84], [0.36, 10.61, 7.31], [1.25, 7.57, 9.1], [1.5, 2.93, 9.86], [10.28, 3.78, 0.86], [8.3, 11.68, 0.9], [2.06, 5.7, 8.0], [11.13, 9.04, 0.31], [3.65, 10.38, 2.74], [6.89, 7.07, 1.23], [1.53, 11.09, 2.37], [12.24, 9.36, 2.35], [4.65, 11.97, 1.47], [9.62, 10.57, 11.61], [9.87, 4.86, 5.54], [11.72, 3.52, 5.45], [6.62, 4.99, 0.25], [8.72, 11.43, 7.82], [5.86, 0.96, 10.46], [4.9, 10.09, 8.49], [4.89, 0.99, 3.37], [5.06, 3.07, 9.74], [4.16, 0.01, 8.43], [1.46, 4.67, 5.94], [6.37, 4.92, 10.23], [0.38, 7.23, 3.42], [3.11, 1.17, 4.85], [7.97, 1.55, 5.32], [1.84, 11.91, 8.56], [1.09, 1.75, 7.96], [9.65, 0.03, 2.62], [9.87, 0.6, 6.33], [2.98, 3.62, 0.74], [10.58, 10.03, 8.35], [8.27, 5.39, 4.01], [4.74, 8.62, 10.33], [6.83, 10.08, 3.82], [1.29, 3.93, 2.29], [3.31, 2.34, 11.13], [8.11, 4.66, 7.09], [10.57, 0.27, 10.79], [5.12, 4.99, 5.86], [8.26, 3.25, 12.19], [2.69, 2.73, 6.48], [4.52, 12.11, 6.17], [7.66, 0.96, 8.94], [3.52, 10.36, 5.05], [10.77, 10.53, 3.71], [3.61, 8.18, 2.32], [4.36, 5.28, 3.66], [4.98, 4.14, 1.69], [4.18, 6.45, 7.37], [12.25, 7.79, 5.61], [5.67, 6.84, 9.13], [6.26, 2.36, 2.25], [6.06, 8.44, 5.27], [3.9, 0.08, 11.51], [7.54, 8.22, 8.64], [10.28, 3.53, 9.07], [7.79, 9.6, 10.56], [8.95, 9.18, 3.57], [2.07, 11.03, 10.7], [7.07, 2.48, 7.23], [9.48, 8.19, 7.41], [2.58, 5.5, 11.72], [6.4, 12.15, 4.82], [6.85, 9.95, 7.24], [1.1, 0.38, 4.07]]}}, "density": {"method": "It's an input.", "g_per_cm3": 2.26}, "pressure": {"method": "The static pressure at that density, in r²SCAN+rVV10 by our DFT code.", "known_error": "It was within 1.5 GPa of VASP's in 19 films. It depends on the quench, and isn't a prediction of a deposited film's stress.", "gpa": 5.1}, "thermal_conductivity": {"method": "Calculated by the harmonic theory of Allen and Feldman, in r²SCAN+rVV10 without spin, by our plane-wave PAW DFT code. That relaxed the cell's atoms again at its volume, to 0.003 eV/Å, and found its force constants by perturbation theory, at 500 eV and the k-point (¼, ¼, ¼). They were interpolated to 4×4×4 wavevectors. The long-ranged forces of the Born charges are left out in this cell, where the filled and empty levels at that k-point, which may be a defect's, lie within 0.5 eV, and the levels there are smeared by 0.05 eV. A mode's diffusivity sums its couplings to the others by the heat flux, and we gave that sum's delta function a Gaussian's standard deviation of 1.2 meV, which is four spacings of the lower half of the modes. The modes have Bose–Einstein statistics, and the structure is frozen at every temperature. Anharmonicity, the long free paths of sound waves, any electrons' heat and a film's interfaces are left out.", "known_error": "It failed its check, and can read far too low. For 17 films of silicon nitride, silicon and carbon at room temperature, it gave a median 0.7 of the measured value, and 0.4 to 1.0 for eight in ten. It told them apart no better than one constant does. Hydrogenated silicon came out at a third of the measured value, and a bulk diamond-like carbon at under a tenth. Three carbon films read 0.8 to 1.5 at room temperature, and 0.4 to 0.9 at 100 K.", "at_300_k_w_per_m_k": 0.631, "along_x_y_and_z_at_300_k_w_per_m_k": [0.606, 0.636, 0.651], "by_temperature_w_per_m_k": {"100 K": 0.381, "150 K": 0.492, "200 K": 0.56, "250 K": 0.603, "300 K": 0.631, "400 K": 0.663, "500 K": 0.679, "600 K": 0.689}}, "run_times": ["r²SCAN+rVV10 relaxation, perturbation theory and Allen–Feldman sums in our DFT code (122 atoms): 1,547 s on 16 vCPUs (AMD EPYC)."]}